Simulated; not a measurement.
{"formula": "CaPtGa2", "space_group": "Cmcm", "property": "surface energy and work function", "of": {"face": "(0 2 1)", "termination": "Ca, with Ga at 0.65 Å beneath it as cut"}, "method": {"name": "r²SCAN on a slab", "program": "dft", "known_error": "In our r²SCAN tests, work functions were 0.2 eV too low on average and up to 0.7 (37 faces of 16 crystals), and five elements' mean surface energies within 21% of measurement; compounds' are untested."}, "notes": ["The surface stress is rough: in our test on one face of a metal, it went from 0.8 to 1.9 N/m with the mesh and the thickness.", "The cut breaks 21.7 Ca–Ga (3.11 to 3.21 Å), 10.8 Ca–Pt (3.09 Å), 8.1 Ga–Ga (3.08 to 3.12 Å) and 5.4 Pt–Ga (2.59 Å) bonds per nm², for the two new faces together.", "The slab is bare and stoichiometric. A learned potential (PET-OMat) chose its cut and starting positions, from which r²SCAN relaxed it. A reconstruction may have been missed, and no other thickness was tried.", "The values leave out spin–orbit coupling."], "values": {"surface_energy_J_per_m2": 1.08, "work_function_eV": 3.3, "tensile_surface_stress_averaged_over_directions_N_per_m": 0.9, "outer_atoms_move_out_from_slab_middle_A": {"Ca": -0.09}}, "structure": {"cell": {"a": 4.259, "b": 10.263, "c": 6.984}, "sites": [["Ca", "4c", 0, 0.0712, 0.25], ["Pt", "4c", 0, 0.7889, 0.25], ["Ga", "8f", 0, 0.3547, 0.0553]], "relaxed_in": "r²SCAN", "starting_structure": "a calculated one from the Materials Cloud three-dimensional crystals database, as copied in the data set Massive Atomic Diversity", "slab": {"atoms": 24, "thickness_A": 12.4, "surface_cell": {"a": 4.26, "b": 8.92, "gamma": 76.2}}}, "ground_state": {"method": "r²SCAN", "program": "dft", "energy_above_hull_meV_per_atom": 0, "magnetic_order": "none"}, "run_times": {"this_property": ["The learned potential PET-OMat, first guess at the structure, which DFT may not use (8 atoms): 10 s on 4 vCPUs (AMD EPYC).", "The learned potential PET-OMat, screening and relaxations of candidate slabs, 3 runs (at most 112 atoms): from 34 s (1 face) to 3.9 min (13 faces) on 16 vCPUs (AMD EPYC), summing to 5.4 min.", "r²SCAN relaxation in a fixed cell, 3 runs (cell with vacuum, 5 steps): from 40 s (16 atoms, 81 k-points) to 58 s (24 atoms, 54 k-points) on 16 vCPUs (Intel Xeon), summing to 2.6 min.", "r²SCAN single point, 6 runs: from 16 s (8 atoms, 1,352 k-points) to 93 s (24 atoms, 91 k-points, cell with vacuum) on 16 vCPUs (Intel Xeon), summing to 5.0 min.", "Together these used 3.5 vCPU-hours.", "These runs were for 3 cuts of its faces together."]}}